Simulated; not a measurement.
{"formula": "Hf2Rh3In2", "space_group": "R-3m", "property": "electric field gradients and quadrupole couplings", "method": {"name": "r²SCAN", "program": "dft", "known_error": "In our tests on 74 crystals, 83 quadrupole couplings of various elements lay typically 10% from the measured ones, and within 25% four times in five, though small ones can be far off."}, "notes": ["The gradients are for atoms at rest. Vzz is the tensor's principal value of largest size. A coupling is the size of eQVzz/h, for the isotope's tabulated quadrupole moment Q (Stone, IAEA, INDC(NDS)-0833, 2021). A site's number counts its element's sites in the structure's order.", "Spin–orbit coupling is left out, which can move the gradients at and beside Hf and In. In our tests it moved some heavy elements' by next to nothing, and Bi's in Bi₂Se₃ by over half."], "caution": "Some of these results are doubtful; see the notes after them.", "values": {"sites": {"Hf": {"Vzz_1e21_V_per_m2": 26.0, "asymmetry": 0.0, "isotope": "177Hf", "quadrupole_coupling_size_MHz": 2116, "highest_NQR_line_MHz": 453}, "Rh1": {"Vzz_1e21_V_per_m2": null}, "Rh2": {"Vzz_1e21_V_per_m2": 4.86, "asymmetry": 0.0}, "In": {"Vzz_1e21_V_per_m2": -8.9, "asymmetry": 0.0, "Vzz_axis": "along c (towards a neighbouring Rh)", "isotope": "115In", "quadrupole_coupling_size_MHz": 166, "highest_NQR_line_MHz": 27.7}}}, "structure": {"cell": {"a": 4.56, "c": 21.635}, "sites": [["Hf", "6c", 0, 0, 0.381], ["Rh", "3a", 0, 0, 0], ["Rh", "6c", 0, 0, 0.2579], ["In", "6c", 0, 0, 0.1299]], "relaxed_in": "r²SCAN", "starting_structure": "a calculated one from the Alexandria database"}, "ground_state": {"method": "r²SCAN", "program": "dft", "energy_above_hull_meV_per_atom": 0, "magnetic_order": "none"}, "notes_on_the_results": {"notes": ["In 10²¹ V/m², Vzz comes out as −0.06 (asymmetry 0.00) at Rh1. That isn't given as a value, since it changes much with the k-points.", "By Löwdin's projections, In's p orbital along the axis of Vzz holds 0.83 electrons, and the two across it 0.73 each on average. These counts move charge from anions to cations, so they compare only between sites with like neighbours, and to about 0.03 electron. In our tests an imbalance of under 0.2 electron followed the gradient poorly.", "At Hf and Rh2, a coarser mesh of k-points may change the gradient by up to a quarter, or by 0.04 × 10²¹ V/m² where it is small."]}, "run_times": {"this_property": ["r²SCAN single point with electric field gradients (7 atoms, 2,916 k-points): 14 s on 16 vCPUs (AMD EPYC).", "r²SCAN single point with electric field gradients (7 atoms, 1,372 k-points): 23 s on 4 vCPUs (AMD EPYC).", "r²SCAN single point (7 atoms, 864 k-points): 25 s on 4 vCPUs (AMD EPYC).", "Together these used 6.9 vCPU-minutes."]}}